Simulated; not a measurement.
{"material": "amorphous BaO on monolayer WS₂", "family": "amorphous insulators on monolayer channels", "design": {"channel": "WS2", "host": "Ba", "guest": null, "share": 0.4, "nitrogen": 0}, "what": "one periodic stack of amorphous BaO and monolayer WS₂, with two interfaces", "formula": "Ba49W12H8O53S24", "method": "A stack is periodic, with one perfect trigonal prismatic sheet of 12 formula units between the two faces of a film of the insulator. The film was melted and quenched alone by the learned potential PET-MAD, with every mass set to 25 u, and four hydrogens on each face, which extra anions balance (two H₂O in an oxide). Restraints kept it within 21 Å, the anions apart, and each hydrogen on an anion near its face. That potential, with D3's dispersion, laid the sheet on the film and set the stack's height. Then r²SCAN+rVV10 relaxed its atoms for up to about eight steps at Γ, and r²SCAN at one other k-point lined up the sheet and the film's middle by the potentials at their atoms. The insulator's edges are medians over 6 cells of the glass alone, which PET-MAD quenched and r²SCAN relaxed. They are from PBE0 with 1/ε∞ of exact exchange, in one snapshot of PET-MAD's zero-point and 300 K vibrations. The sheet is cut from the 2H crystal, as r²SCAN+rVV10 relaxes that. Its edges are the free sheet's in HSE06, each moved as spin–orbit coupling moves r²SCAN's. The code is our DFT code, but for the crystal, the spin–orbit shifts and the glass's ε∞, which are VASP's.", "check_against_measurements": {"summary": "This method failed its check, against 20 barriers for holes by photoemission on MoS₂ and WS₂ of one or more layers. A change of insulator was 1.31 eV off (root mean square), where 0.5 was allowed and predicting no change gives 1.28. The values were 1.0 eV off, and the worst, one each of TiO₂ and ZnO, 2.5 eV. Three changes of channel on silica were 0.95 eV off, against 0.57. Six conduction edges by internal photoemission were from 0.4 eV too low to 1.4 eV too high. These figures are from before hydrogen was tethered to the anions in the melt. The channel's gap, which the barrier for electrons subtracts, is unchecked, as are the density, the permittivity and the bonds.", "properties": {}}, "caveats": ["The barriers rest on the dipoles of the film's faces, which the potential and the assumed amount of hydrogen set, and the standard errors leave that out. The potential feels no long-range field, and nothing keeps a film unpolarised. So a stack's barriers are for the film's middle, between faces whose own can differ by 2 eV. An insulator that is grown on a sheet may meet it quite differently, and its screening of the sheet's gap isn't included.", "A stack has a gap if r²SCAN gives it over 0.3 eV at its one k-point. The others are averaged in, and the mean is unsound if they are the majority.", "By our own rule, a cell is partly crystallised if its cations' strongest Bragg peak is over half a perfect crystal's. Glassy ones have 0.15 to 0.4 of it, and some lie between.", "The hybrid's gaps of these glasses can miss those of real films by about 2 eV either way. Silica's is 9.9 eV against a measured 8.9 (Afanas'ev and Stesmans, 2000).", "The quick quench leaves defects in some films, such as molecules of water, or silicon with under four anions."], "this_stack": {"electron_barrier_ev": null, "hole_barrier_ev": null, "r2scan_gap_at_one_k_point_ev": 0.075}, "mean_of_all_stacks": {"electron_barrier_ev": null, "hole_barrier_ev": null, "percent_with_a_gap": 14.286}, "partly_crystallised": false, "strongest_bragg_peak_of_the_cations": 0.486, "closest_pair_across_without_hydrogen": {"atoms": "S–O", "angstrom": 3.15}, "hydrogens_on_no_anion": 0, "quench_ps": 15.0, "structure_from_learned_potential": {"lattice_angstrom": [[10.97, 0.0, 0.0], [-5.485, 9.5, 0.0], [0.0, 0.0, 29.296]], "sites_fractional": [["W", 0.1809, 0.6532, 0.0587], ["S", 0.8467, 0.3209, 0.0077], ["S", 0.847, 0.3207, 0.1135], ["W", 0.3461, 0.9846, 0.0583], ["S", 0.0132, 0.6518, 0.0058], ["S", 0.0153, 0.6547, 0.1125], ["W", 0.1798, 0.1535, 0.0585], ["S", 0.8469, 0.8205, 0.0051], ["S", 0.8475, 0.82, 0.1117], ["W", 0.3463, 0.4864, 0.0587], ["S", 0.0132, 0.1549, 0.0059], ["S", 0.0141, 0.153, 0.1126], ["W", 0.5133, 0.8196, 0.0585], ["S", 0.1789, 0.4856, 0.0056], ["S", 0.1816, 0.4884, 0.1126], ["W", 0.5132, 0.3199, 0.059], ["S", 0.1792, 0.9857, 0.0052], ["S", 0.1787, 0.9852, 0.1105], ["W", 0.6799, 0.6536, 0.0589], ["S", 0.3465, 0.3194, 0.0052], ["S", 0.3468, 0.32, 0.1118], ["W", 0.8475, 0.9873, 0.059], ["S", 0.5134, 0.6526, 0.0052], ["S", 0.5131, 0.6533, 0.112], ["W", 0.6806, 0.1529, 0.0598], ["S", 0.3466, 0.8191, 0.0048], ["S", 0.3481, 0.8198, 0.1116], ["W", 0.8476, 0.4876, 0.06], ["S", 0.5142, 0.1517, 0.0064], ["S", 0.5115, 0.1519, 0.1118], ["W", 0.0129, 0.8185, 0.0585], ["S", 0.682, 0.4877, 0.0064], ["S", 0.6792, 0.4867, 0.1125], ["W", 0.0143, 0.3206, 0.06], ["S", 0.6813, 0.9882, 0.0057], ["S", 0.6797, 0.9851, 0.1124], ["Ba", 0.9738, 0.3091, 0.5733], ["Ba", 0.4216, 0.8143, 0.4027], ["Ba", 0.1876, 0.3412, 0.7346], ["O", 0.8944, 0.3291, 0.4795], ["O", 0.9514, 0.049, 0.8958], ["Ba", 0.7584, 0.8627, 0.2235], ["O", 0.4488, 0.4867, 0.7333], ["Ba", 0.942, 0.4622, 0.6932], ["O", 0.5145, 0.0757, 0.4399], ["O", 0.2467, 0.1529, 0.4025], ["O", 0.2145, 0.7305, 0.8886], ["Ba", 0.7196, 0.7082, 0.4578], ["O", 0.0364, 0.4964, 0.2585], ["Ba", 0.4233, 0.2027, 0.7429], ["O", 0.0314, 0.3117, 0.823], ["O", 0.7861, 0.4153, 0.8908], ["Ba", 0.971, 0.795, 0.7671], ["Ba", 0.3098, 0.5676, 0.6377], ["O", 0.457, 0.8478, 0.6388], ["O", 0.5288, 0.4333, 0.4658], ["Ba", 0.3781, 0.4379, 0.3896], ["O", 0.8635, 0.0625, 0.2754], ["O", 0.2312, 0.5748, 0.4409], ["Ba", 0.8483, 0.0085, 0.8053], ["Ba", 0.6412, 0.8253, 0.8937], ["O", 0.8297, 0.4292, 0.611], ["Ba", 0.0434, 0.6115, 0.4894], ["Ba", 0.7905, 0.2469, 0.2817], ["Ba", 0.3484, 0.53, 0.51], ["Ba", 0.1915, 0.5808, 0.8163], ["O", 0.6894, 0.363, 0.7216], ["O", 0.9736, 0.7038, 0.6859], ["O", 0.2686, 0.0218, 0.2856], ["O", 0.4232, 0.9686, 0.7542], ["O", 0.7889, 0.6613, 0.2502], ["O", 0.9687, 0.5943, 0.8074], ["Ba", 0.5063, 0.781, 0.7359], ["O", 0.2178, 0.5948, 0.723], ["Ba", 0.5547, 0.4805, 0.2285], ["O", 0.4987, 0.5045, 0.6085], ["Ba", 0.7681, 0.3379, 0.8068], ["O", 0.4125, 0.4686, 0.8867], ["O", 0.9462, 0.92, 0.6024], ["Ba", 0.1101, 0.1353, 0.3072], ["Ba", 0.9866, 0.0151, 0.678], ["Ba", 0.061, 0.2465, 0.4417], ["O", 0.7962, 0.7648, 0.8453], ["O", 0.2361, 0.7342, 0.3365], ["O", 0.4933, 0.2795, 0.8262], ["Ba", 0.5717, 0.5575, 0.8115], ["O", 0.1217, 0.342, 0.3533], ["Ba", 0.2851, 0.2208, 0.6045], ["O", 0.2472, 0.0792, 0.6751], ["O", 0.7514, 0.3803, 0.3468], ["Ba", 0.6397, 0.4332, 0.5545], ["O", 0.1704, 0.2463, 0.5253], ["Ba", 0.4632, 0.1721, 0.3438], ["Ba", 0.6147, 0.1467, 0.6338], ["Ba", 0.4347, 0.9688, 0.8401], ["Ba", 0.3812, 0.8784, 0.5515], ["Ba", 0.0415, 0.513, 0.3689], ["Ba", 0.0026, 0.9612, 0.5203], ["O", 0.9466, 0.8665, 0.3364], ["Ba", 0.7285, 0.6066, 0.3367], ["Ba", 0.2041, 0.1987, 0.852], ["O", 0.5857, 0.2245, 0.225], ["Ba", 0.4201, 0.8724, 0.2703], ["O", 0.193, 0.6083, 0.5673], ["O", 0.2324, 0.2938, 0.2249], ["Ba", 0.9942, 0.7069, 0.5977], ["O", 0.4529, 0.4037, 0.3096], ["Ba", 0.3166, 0.107, 0.2085], ["Ba", 0.5352, 0.3136, 0.9101], ["O", 0.7384, 0.0781, 0.5786], ["Ba", 0.113, 0.8814, 0.3916], ["O", 0.509, 0.6983, 0.2455], ["Ba", 0.2604, 0.8543, 0.6884], ["O", 0.1798, 0.8843, 0.5071], ["O", 0.8623, 0.9967, 0.4469], ["O", 0.8305, 0.674, 0.5329], ["O", 0.5804, 0.7075, 0.3836], ["Ba", 0.7152, 0.3594, 0.4309], ["Ba", 0.9426, 0.6714, 0.8877], ["Ba", 0.8998, 0.2592, 0.9024], ["O", 0.3043, 0.0627, 0.8986], ["Ba", 0.6752, 0.8245, 0.5916], ["O", 0.5823, 0.0232, 0.3281], ["O", 0.0891, 0.3023, 0.6539], ["Ba", 0.6668, 0.5615, 0.6831], ["O", 0.4619, 0.1527, 0.5723], ["O", 0.7625, 0.8228, 0.7295], ["O", 0.5532, 0.7858, 0.515], ["Ba", 0.6971, 0.0581, 0.4904], ["Ba", 0.0457, 0.751, 0.2709], ["Ba", 0.7696, 0.9595, 0.3577], ["O", 0.4951, 0.7542, 0.8224], ["O", 0.1017, 0.0798, 0.7775], ["O", 0.694, 0.0738, 0.8605], ["Ba", 0.281, 0.5074, 0.2803], ["O", 0.9095, 0.6375, 0.4195], ["Ba", 0.3582, 0.1502, 0.4793], ["O", 0.2212, 0.8415, 0.2045], ["H", 0.0242, 0.4908, 0.2258], ["H", 0.1739, 0.291, 0.2], ["H", 0.2084, 0.7839, 0.1783], ["H", 0.6259, 0.229, 0.1954], ["H", 0.2487, 0.7417, 0.9194], ["H", 0.9693, 0.9953, 0.9179], ["H", 0.2602, 0.9945, 0.9225], ["H", 0.3728, 0.4975, 0.9108]]}, "structure_after_r2scan": {"lattice_angstrom": [[10.97, 0.0, 0.0], [-5.485, 9.5, 0.0], [0.0, 0.0, 29.296]], "sites_fractional": [["W", 0.1934, 0.6453, 0.0599], ["S", 0.8596, 0.3131, 0.0076], ["S", 0.8593, 0.3116, 0.1142], ["W", 0.3575, 0.9763, 0.0593], ["S", 0.0255, 0.6439, 0.0066], ["S", 0.0268, 0.6455, 0.1137], ["W", 0.1917, 0.1443, 0.0595], ["S", 0.8589, 0.8113, 0.0061], ["S", 0.859, 0.8118, 0.1134], ["W", 0.3601, 0.4788, 0.0599], ["S", 0.026, 0.1461, 0.0062], ["S", 0.0261, 0.144, 0.1137], ["W", 0.5259, 0.8112, 0.0595], ["S", 0.1922, 0.4775, 0.0065], ["S", 0.1937, 0.479, 0.1137], ["W", 0.5267, 0.3125, 0.0597], ["S", 0.1909, 0.977, 0.0059], ["S", 0.1916, 0.9776, 0.1127], ["W", 0.6919, 0.6447, 0.06], ["S", 0.3587, 0.3116, 0.0063], ["S", 0.3598, 0.3115, 0.1131], ["W", 0.8605, 0.9792, 0.0596], ["S", 0.5261, 0.6449, 0.0061], ["S", 0.5261, 0.6455, 0.1137], ["W", 0.6934, 0.1453, 0.0602], ["S", 0.3592, 0.8107, 0.0057], ["S", 0.3606, 0.8118, 0.1129], ["W", 0.8593, 0.4787, 0.0606], ["S", 0.5262, 0.1438, 0.0066], ["S", 0.5244, 0.1435, 0.1126], ["W", 0.0256, 0.8111, 0.0599], ["S", 0.6947, 0.48, 0.0067], ["S", 0.6919, 0.4785, 0.1137], ["W", 0.0261, 0.311, 0.0606], ["S", 0.6936, 0.9794, 0.0062], ["S", 0.6928, 0.9776, 0.1133], ["Ba", 0.9655, 0.3107, 0.5732], ["Ba", 0.4136, 0.81, 0.4119], ["Ba", 0.1815, 0.3427, 0.736], ["O", 0.8879, 0.333, 0.4791], ["O", 0.9577, 0.0501, 0.8918], ["Ba", 0.7445, 0.8751, 0.2257], ["O", 0.4445, 0.4866, 0.7344], ["Ba", 0.935, 0.4601, 0.6921], ["O", 0.5119, 0.0869, 0.4354], ["O", 0.2409, 0.165, 0.4006], ["O", 0.2103, 0.7503, 0.8892], ["Ba", 0.711, 0.7124, 0.4581], ["O", 0.0441, 0.5268, 0.267], ["Ba", 0.4168, 0.2029, 0.7421], ["O", 0.0365, 0.3233, 0.8218], ["O", 0.7917, 0.4121, 0.8972], ["Ba", 0.9726, 0.8027, 0.7671], ["Ba", 0.298, 0.5675, 0.6377], ["O", 0.4553, 0.8481, 0.6408], ["O", 0.5175, 0.4411, 0.4678], ["Ba", 0.3758, 0.4457, 0.3836], ["O", 0.8818, 0.0804, 0.2722], ["O", 0.2261, 0.5604, 0.4412], ["Ba", 0.847, 0.0183, 0.8031], ["Ba", 0.6226, 0.8172, 0.8931], ["O", 0.8163, 0.4282, 0.6127], ["Ba", 0.0383, 0.6141, 0.4887], ["Ba", 0.7904, 0.2515, 0.2804], ["Ba", 0.3457, 0.5274, 0.5113], ["Ba", 0.1851, 0.5936, 0.8136], ["O", 0.6837, 0.3581, 0.7228], ["O", 0.9665, 0.7046, 0.6867], ["O", 0.2765, 0.0263, 0.285], ["O", 0.4023, 0.9596, 0.7552], ["O", 0.7922, 0.684, 0.2495], ["O", 0.9534, 0.5983, 0.8107], ["Ba", 0.5006, 0.782, 0.7343], ["O", 0.2104, 0.5962, 0.7222], ["Ba", 0.5677, 0.4939, 0.2276], ["O", 0.4953, 0.5147, 0.6077], ["Ba", 0.7629, 0.3404, 0.8066], ["O", 0.4506, 0.4949, 0.8933], ["O", 0.9273, 0.9097, 0.6023], ["Ba", 0.1168, 0.1352, 0.3114], ["Ba", 0.9826, 0.0135, 0.6765], ["Ba", 0.0605, 0.2571, 0.4415], ["O", 0.7986, 0.7823, 0.8498], ["O", 0.2235, 0.7691, 0.352], ["O", 0.5005, 0.2899, 0.8267], ["Ba", 0.5778, 0.5664, 0.8095], ["O", 0.1378, 0.3655, 0.3448], ["Ba", 0.2817, 0.2311, 0.6045], ["O", 0.2461, 0.0832, 0.6733], ["O", 0.7454, 0.3756, 0.3478], ["Ba", 0.6349, 0.438, 0.5545], ["O", 0.1561, 0.2458, 0.5253], ["Ba", 0.4682, 0.1657, 0.3471], ["Ba", 0.6052, 0.1516, 0.6329], ["Ba", 0.432, 0.9722, 0.839], ["Ba", 0.3684, 0.8813, 0.5518], ["Ba", 0.0398, 0.5191, 0.3659], ["Ba", 0.9946, 0.9631, 0.5212], ["O", 0.9414, 0.8711, 0.3381], ["Ba", 0.7303, 0.6092, 0.338], ["Ba", 0.2088, 0.2047, 0.8518], ["O", 0.6211, 0.2707, 0.2166], ["Ba", 0.3893, 0.8397, 0.2809], ["O", 0.1774, 0.6137, 0.5694], ["O", 0.1923, 0.24, 0.2175], ["Ba", 0.9834, 0.7018, 0.5982], ["O", 0.4475, 0.3987, 0.3023], ["Ba", 0.3424, 0.116, 0.2115], ["Ba", 0.5378, 0.3104, 0.9097], ["O", 0.7283, 0.0821, 0.5773], ["Ba", 0.1015, 0.886, 0.3998], ["O", 0.4899, 0.6881, 0.2416], ["Ba", 0.2509, 0.8521, 0.6871], ["O", 0.177, 0.8895, 0.5002], ["O", 0.8582, 0.9999, 0.4476], ["O", 0.8357, 0.6668, 0.5271], ["O", 0.5803, 0.715, 0.3812], ["Ba", 0.7124, 0.3718, 0.4328], ["Ba", 0.935, 0.6707, 0.8898], ["Ba", 0.9037, 0.2557, 0.8997], ["O", 0.307, 0.0671, 0.9018], ["Ba", 0.6595, 0.8289, 0.5916], ["O", 0.5885, 0.0268, 0.3193], ["O", 0.0803, 0.2994, 0.6549], ["Ba", 0.6645, 0.5646, 0.6833], ["O", 0.4524, 0.1577, 0.5692], ["O", 0.758, 0.8198, 0.7334], ["O", 0.5339, 0.7933, 0.5122], ["Ba", 0.6914, 0.0651, 0.4897], ["Ba", 0.0463, 0.779, 0.2737], ["Ba", 0.767, 0.9639, 0.3578], ["O", 0.482, 0.7494, 0.8228], ["O", 0.1075, 0.0866, 0.779], ["O", 0.6922, 0.079, 0.8589], ["Ba", 0.2571, 0.4685, 0.2652], ["O", 0.8919, 0.635, 0.4168], ["Ba", 0.3548, 0.1589, 0.4785], ["O", 0.2345, 0.8476, 0.2052], ["H", 0.017, 0.5265, 0.2356], ["H", 0.0919, 0.1992, 0.2123], ["H", 0.2235, 0.7755, 0.1843], ["H", 0.6704, 0.2764, 0.1888], ["H", 0.2466, 0.7481, 0.9189], ["H", 0.9262, 0.952, 0.8846], ["H", 0.2494, 0.9706, 0.9113], ["H", 0.388, 0.5058, 0.9138]]}, "definitions": "The barrier for holes is the channel's valence edge less the insulator's, and that for electrons is the insulator's conduction edge less the channel's. By our own rule, the glass's valence edge passes over one filled level for every 20 anions, which in oxides usually puts it 0.2 to 0.7 eV under the highest, and with nitrogen can put it further. Its conduction edge passes over up to as many empty levels that are spread over fewer than ten atoms.", "notes_on_the_results": {"why_null": "Most of this design's stacks have no gap, so charge can cross their interfaces and pin the line-up. The mean barriers are left null, as are those of each stack with no gap."}, "run_times": ["r²SCAN and HSE06 on the channel in our DFT code, 2 runs (3 to 12 atoms): 22 to 28 s each on 16 vCPUs (AMD EPYC, Intel Xeon).", "melt, quench and vibrations of the glass with PET-MAD, 6 runs (88 atoms): 935 to 1,506 s each on 4 vCPUs (AMD EPYC).", "r²SCAN relaxation of the glass in our DFT code, 6 runs (88 atoms): 201 to 2,735 s each on 16 vCPUs (AMD EPYC, Intel Xeon).", "levels of the glass in our DFT code, once with HSE06 and twice with dielectric-dependent PBE0, 6 runs (88 atoms): 299 to 526 s each on 16 vCPUs (AMD EPYC, Intel Xeon).", "melt and quench of the film with PET-MAD, 16 runs (110 atoms): 584 to 1,701 s each on 4 vCPUs (AMD EPYC, Intel Xeon).", "relaxation of the sheet on the film with PET-MAD and D3, 16 runs (146 atoms): 166 to 616 s each on 4 vCPUs (AMD EPYC).", "r²SCAN+rVV10 relaxation of the stack in our DFT code, 14 runs (146 atoms): 94 to 377 s each on 16 vCPUs (AMD EPYC, Intel Xeon).", "r²SCAN+rVV10 relaxation of the stack in our DFT code, with no result as it stopped with an error, 4 runs: 171 to 316 s each on 16 vCPUs (Intel Xeon)."]}